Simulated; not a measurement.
{"property": "the formation energy and dipole of a step, from a vicinal face", "crystal": "TiN, in the rock salt structure", "terrace": "N-ended (111)", "step": "the A step (close-packed, with a square microfacet)", "vicinal_face": "(223)", "PBEsol_sizes_ang": {"terraces' width": 12.03, "step's period": 2.98, "step's height": 2.43}, "series": ["The A step (close-packed, with a square microfacet) on N-ended TiN(111), by the terraces' width", "The A step (close-packed, with a square microfacet) between N-ended (111) terraces, on the (223) faces of rock salt crystals, by the crystal"], "method": "Plane-wave PAW DFT in VASP 6.6.1, in r²SCAN+rVV10, PBEsol, RPBE and LDA, with the datasets N and Ti_pv (made for PBE), a cutoff of 500 eV and 0.3 eV of first-order Methfessel–Paxton smearing, from which the energies are extrapolated to none. In rVV10, b is 11.95. PBEsol relaxed the atoms, keeping their symmetry, until no force passed 0.009 eV/Å, with rough real-space projectors and 20 k-points in the whole zone. Each method's energy is a single point on that structure, stretched to the method's own bulk lattice, on 110 k-points in PBEsol and as dense a mesh in the others. Each slab's energy includes a small correction for the truncation of its Ewald sum. The runs have no spin. There is no spin–orbit, zero-point or thermal term. No reconstruction was tried, though some real faces and edges have one.", "definitions": "A vicinal face is a regular staircase of terraces and steps, each one layer high. The step's energy is the face's energy less that of its terraces, for each period or length of step, so it includes the steps' interaction at this spacing. The terraces' part is read from a straight line through the energies of relaxed flat slabs of 3 to 11 layers, whose single points have 1369 k-points, at as many Ti atoms for the area projected on the terrace. That fit, and the mean that gives the terrace's work function, weight the thicker slabs more. The edge can end at different rows of atoms, and 2 such endings are given, from the lowest in PBEsol up. Each is the one that lacks fewest neighbours for its composition, of those in which each of the layer's planes ends in a whole row. Compositions that are off by 1.5 atoms or more in each period weren't tried, nor edges with a singly bonded atom. No edge with partly filled rows or swapped atoms was tried. An edge with more or less N has an energy that depends on the chemical potentials. It's given midway between the limits that the pure elements set at 0 K (with N as N₂ gas), and at each limit, though other compounds may narrow that range. This terrace's planes have each element in turn, and a layer is one of each. Its surface energy is given at the midway potentials too, where its other ending may be the lower. The dipole is the fall in the work function from the flat terrace's, times the face's area for each period of step and the vacuum's permittivity, and is positive with its positive end outward. Each slab was cut from the bulk crystal with a centre of inversion, so that its two faces are alike, and no atom is held. Lengths are in Å, and atoms are listed from the outermost in. Neighbours are those within 2.53 Å as cut. An atom's move and the mean change in its distances to them are from the slab as cut. Its d centre is the mean energy of its filled d states, relative to the Fermi level.", "known_errors": "This method missed our check against 13 measured step energies, some of which are free energies at high temperature. r²SCAN+rVV10's median error was 17% (PBEsol 11%, LDA 14%, RPBE 41%), within our mark of 20%, but only 61% of clearly different pairs came in the right order, where we asked for 80%. Its eight values on Cu, Ag, Pt and Pb were all within 20%, and two on TiN(100) within 31%. On Nb(110) it was five times the measured value, whose surface probably held oxygen. Its dipoles were 28% under the measured one on Cu(111), and 76% under on Pt(111). In PBEsol tests, steps' energies on Cu(111), Cu(100), Ru(0001), Mo(110) and Ir(111) stayed within ±1.5% in slabs 16 to 24 Å thick. Al's were up to 17% higher at 18 Å than at 24 Å with a denser k-mesh and wider smearing, and their dipoles were up to 3.5 times as large, or of the other sign. From 24 to 36 Å, four of Al's then stayed within ±3%, though their dipoles still moved by 10 to 28%. One on Ir(110) varied by ±9% from 18 to 30 Å, one on Pb(100) by ±10% from 18 to 24 Å, and one on Pb(111) by ±13% from 18 to 36 Å. On wide terraces of Cu and Ag, a k-mesh 1.7 times as dense each way moved them by 1 to 3%. Relaxing in each method moved those on Cu, Ru, Mo and TiN(100) by at most 0.5%. None of 13 steps found a lower structure when shaken in a cell twice as long.", "endings": [{"ending": "the first, in which the atom with fewest neighbours is N, with 3, and each period has 0.33 fewer N atoms than the crystal and its terraces would have", "step_energy_meV_per_period": {"r²SCAN+rVV10": -688, "PBEsol": -924, "RPBE": -823, "LDA": -954}, "step_energy_meV_per_ang": {"r²SCAN+rVV10": -229.7, "PBEsol": -310.3, "RPBE": -271.8, "LDA": -322.7}, "agreement": "The methods agree on its sign, and their range is 31% of their mean.", "step_energy_at_the_Ti-rich_limit_meV_per_period": {"r²SCAN+rVV10": -1370, "PBEsol": -1572, "RPBE": -1334, "LDA": -1680}, "step_energy_at_the_N-rich_limit_meV_per_period": {"r²SCAN+rVV10": -6, "PBEsol": -276, "RPBE": -311, "LDA": -228}, "changes_in_PBEsol's_energy_per_period_in_numerical_checks": {"a slab about 13 Å thick in place of 18": "-1 meV (0%)", "a k-mesh about 1.25 times as coarse each way": "+2 meV (0%)", "the two flat slabs of the nearest thicknesses in place of the line through all": "-7 meV (1%)"}, "trial_with_spin": "In r²SCAN+rVV10, on the relaxation's k-mesh and begun with 1 μB on each transition-metal atom, the thinner slab kept no moment over 0.05 μB.", "vicinal_face's_surface_energy_J_per_m2": {"r²SCAN+rVV10": 3.175, "PBEsol": 3.368, "RPBE": 2.536, "LDA": 3.7}, "vicinal_face's_work_function_eV": {"r²SCAN+rVV10": 6.07, "PBEsol": 6.01, "RPBE": 5.8, "LDA": 6.28}, "step_dipole_debye_per_period": {"r²SCAN+rVV10": 1.102, "PBEsol": 0.999, "RPBE": 1.023, "LDA": 0.98}, "change_in_PBEsol's_dipole_on_the_thinner_slab": "-0.001 debye (0%)", "in_PBEsol": {"missing_neighbours_per_period_beyond_the_terraces'": 0.0, "fall_in_the_step's_energy_by_relaxation_meV_per_period": -1139, "slab": {"face": "(223)", "atoms": {"N": 37, "Ti": 33}, "thickness_in_the_terrace's_layers": 7.1, "cell_ang": [[2.978, 0.0, 0.0], [0.0, 12.277, 0.0], [0.0, 0.0, 30.4]], "upper_face's_atoms_that_lack_neighbours": ["N at 1.49 2.72 24.12; 3 neighbours; moved by +0.00 +0.20 -0.27; bonds -9.1%", "N at 0.00 0.08 23.72; 3 neighbours; moved by +0.00 +0.08 -0.16; bonds -10.0%", "Ti at 0.00 3.53 23.27; 5 neighbours; moved by +0.00 -0.08 -0.10; bonds -4.2%; d centre -3.50 eV", "N at 1.49 9.81 23.19; 3 neighbours; moved by +0.00 +0.06 -0.18; bonds -10.0%", "N at 0.00 7.25 22.65; 3 neighbours; moved by +0.00 +0.03 -0.20; bonds -9.7%", "N at 1.49 4.70 22.23; 5 neighbours; moved by +0.00 +0.00 -0.12; bonds -0.6%"]}}}, {"ending": "the second, in which the atom with fewest neighbours is Ti, with 3, and each period has 1.3 fewer N atoms than the crystal and its terraces would have", "step_energy_meV_per_period": {"r²SCAN+rVV10": -276, "PBEsol": -884, "RPBE": -700, "LDA": -923}, "step_energy_meV_per_ang": {"r²SCAN+rVV10": -92.1, "PBEsol": -296.8, "RPBE": -231.4, "LDA": -312.2}, "agreement": "The methods agree on its sign, and their range is 93% of their mean.", "step_energy_at_the_Ti-rich_limit_meV_per_period": {"r²SCAN+rVV10": -3003, "PBEsol": -3475, "RPBE": -2746, "LDA": -3827}, "step_energy_at_the_N-rich_limit_meV_per_period": {"r²SCAN+rVV10": 2452, "PBEsol": 1707, "RPBE": 1346, "LDA": 1981}, "changes_in_PBEsol's_energy_per_period_in_numerical_checks": {"a slab about 13 Å thick in place of 18": "+31 meV (3%)", "a k-mesh about 1.25 times as coarse each way": "+2 meV (0%)", "the two flat slabs of the nearest thicknesses in place of the line through all": "-1 meV (0%)"}, "trial_with_spin": "In r²SCAN+rVV10, on the relaxation's k-mesh and begun with 1 μB on each transition-metal atom, the thinner slab kept up to 0.41 μB on an atom, and changed in energy by -28 meV for each period of step, with its terrace and all that lies beneath.", "vicinal_face's_surface_energy_J_per_m2": {"r²SCAN+rVV10": 3.353, "PBEsol": 3.385, "RPBE": 2.588, "LDA": 3.714}, "vicinal_face's_work_function_eV": {"PBEsol": 4.87, "RPBE": 4.73, "LDA": 5.09}, "step_dipole_debye_per_period": {"PBEsol": 2.105, "RPBE": 2.093, "LDA": 2.121}, "left_out": "That work function and the dipole aren't given in r²SCAN+rVV10, where the runs met their tolerance on the energy before the densities had settled enough for those.", "change_in_PBEsol's_dipole_on_the_thinner_slab": "+0.009 debye (0%)", "in_PBEsol": {"missing_neighbours_per_period_beyond_the_terraces'": 0.0, "fall_in_the_step's_energy_by_relaxation_meV_per_period": -2069, "slab": {"face": "(223)", "atoms": {"N": 36, "Ti": 34}, "thickness_in_the_terrace's_layers": 7.3, "cell_ang": [[2.978, 0.0, 0.0], [0.0, 12.277, 0.0], [0.0, 0.0, 29.9]], "upper_face's_atoms_that_lack_neighbours": ["N at 2.23 1.38 23.71; 3 neighbours; moved by +0.00 +0.11 -0.18; bonds -9.3%", "N at 0.74 11.04 23.23; 3 neighbours; moved by +0.00 +0.03 -0.15; bonds -9.9%", "Ti at 2.23 4.87 23.12; 3 neighbours; moved by +0.00 +0.00 -0.26; bonds -7.4%; d centre -3.00 eV", "Ti at 0.74 2.21 22.91; 5 neighbours; moved by +0.00 -0.14 +0.05; bonds -2.5%; d centre -3.30 eV", "N at 2.23 8.48 22.67; 3 neighbours; moved by +0.00 -0.01 -0.20; bonds -9.5%", "N at 0.74 5.90 22.34; 5 neighbours; moved by +0.00 -0.06 -0.02; bonds -1.8%"]}}}], "terrace's_surface_energy_J_per_m2": {"r²SCAN+rVV10": 3.543, "PBEsol": 3.849, "RPBE": 2.943, "LDA": 4.207}, "terrace's_work_function_eV": {"r²SCAN+rVV10": 7.19, "PBEsol": 7.03, "RPBE": 6.82, "LDA": 7.31}, "crystal's_formation_energy_eV_per_formula_unit": {"r²SCAN+rVV10": -4.09, "PBEsol": -3.89, "RPBE": -3.07, "LDA": -4.36}, "bulk_lattices_ang": {"r²SCAN+rVV10": {"a": 4.235}, "PBEsol": {"a": 4.211}, "RPBE": {"a": 4.28}, "LDA": {"a": 4.181}}, "doubts": ["Some of these results are doubtful; see the notes after them."], "notes_on_the_results": {"doubts": ["Of the first ending: The single points leave forces of up to 0.39 eV/Å in r²SCAN+rVV10 and 0.38 eV/Å in RPBE, so relaxing further in those methods would change the energy more than usual.", "Of the second ending: The single points leave forces of up to 0.40 eV/Å in r²SCAN+rVV10 and 0.38 eV/Å in RPBE, so relaxing further in those methods would change the energy more than usual. In r²SCAN+rVV10, spin lowers the thinner slab by 28 meV for each period of step, so that method's values, which are without spin, aren't of its lowest state. The other methods weren't tried with spin.", "The energy is negative in r²SCAN+rVV10, PBEsol, RPBE and LDA, by which the unreconstructed terrace may be unstable against forming steps."]}, "run_times": ["r²SCAN+rVV10 fit of a bulk lattice, in VASP, 2 runs (2 atoms): 189 to 1,588 s each on 16 vCPUs (AMD EPYC).", "PBEsol fit of a bulk lattice, in VASP, 2 runs (2 atoms): 48 to 453 s each on 16 vCPUs (AMD EPYC).", "RPBE fit of a bulk lattice, in VASP, 2 runs (2 atoms): 60 to 341 s each on 16 vCPUs (AMD EPYC).", "LDA fit of a bulk lattice, in VASP, 2 runs (2 atoms): 68 to 409 s each on 16 vCPUs (AMD EPYC).", "PBEsol relaxation of a slab, in VASP, 4 runs (50 to 70 atoms): 1,665 to 4,135 s each on 32 vCPUs (AMD EPYC, Intel Xeon).", "r²SCAN+rVV10 single point of a slab, in VASP, 5 runs (50 to 70 atoms): 747 to 10,904 s each on 32 vCPUs (AMD EPYC).", "PBEsol relaxation of a slab, in VASP, 9 runs (7 to 23 atoms): 176 to 2,213 s each on 16 vCPUs (AMD EPYC, Intel Xeon).", "r²SCAN+rVV10 single point of a slab, in VASP, 10 runs (7 to 23 atoms): 245 to 2,651 s each on 16 vCPUs (AMD EPYC).", "r²SCAN+rVV10 fit of a bond length, in VASP (2 atoms): 509 s on 16 vCPUs (AMD EPYC).", "PBEsol single point of a slab, in VASP, 6 runs (50 to 70 atoms): 2,188 to 3,538 s each on 32 vCPUs (AMD EPYC).", "PBEsol single point of a slab, in VASP, 10 runs (7 to 23 atoms): 128 to 1,113 s each on 16 vCPUs (AMD EPYC, Intel Xeon).", "PBEsol fit of a bond length, in VASP (2 atoms): 61 s on 16 vCPUs (AMD EPYC).", "RPBE single point of a slab, in VASP, 2 runs (70 atoms): 3,847 to 3,921 s each on 32 vCPUs (AMD EPYC).", "RPBE single point of a slab, in VASP, 13 runs (7 to 23 atoms): 121 to 1,559 s each on 16 vCPUs (AMD EPYC, Intel Xeon).", "RPBE fit of a bond length, in VASP (2 atoms): 78 s on 16 vCPUs (AMD EPYC).", "LDA single point of a slab, in VASP, 2 runs (70 atoms): 3,267 to 3,864 s each on 32 vCPUs (AMD EPYC).", "LDA single point of a slab, in VASP, 10 runs (7 to 23 atoms): 123 to 1,494 s each on 16 vCPUs (AMD EPYC).", "LDA fit of a bond length, in VASP (2 atoms): 56 s on 16 vCPUs (AMD EPYC)."]}